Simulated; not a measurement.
{"formula": "InGaAlSb3", "space_group": "Imm2", "property": "point defect", "of": {"defect": "Ga on Al's site"}, "method": {"name": "HSE06 supercell at one k-point, with the atoms held where r²SCAN+rVV10 left them after a search in PBEsol, and corrected for its size", "program": "VASP 6.6.1, with our DFT code for the band gap and the permittivities, and pydefect 0.10.1 for the correction"}, "notes": ["Charges from +2 to −2 were calculated, in a supercell of 54 atoms whose images lie 13.3 Å apart. There, at one mean-value k-point, away from Γ, VASP relaxed 15 defect structures with PBEsol, and then, with r²SCAN+rVV10, the best at each charge that the defect held. A relaxation stops, often at its first step in the second functional, once it is predicted to gain under 4 meV more in the first or 8 meV in the second, and that gain is counted. One that runs out of steps may have up to 50 meV left. The size correction (after Kumagai and Oba) uses a static permittivity of 14.6 to 14.9 by axis.", "An electron that might trap itself beside it wasn't sought. Only the nearest neighbours are listed, so longer bonds may be left out.", "The remaining notes are on the crystal's structure and ground state.", "Without spin–orbit coupling, a narrow gap in r²SCAN+rVV10 of a compound of Sb, Te, Hg or Tl can be too wide as well as too narrow.", "With spin–orbit coupling a gap in r²SCAN+rVV10 is usually too narrow, so it needn't be nearer the real one than the gap without."], "structure": {"cell": {"a": 4.417, "b": 4.424, "c": 18.834}, "sites": [["In", "2a", 0, 0, 0], ["Ga", "2a", 0, 0, 0.3305], ["Al", "2a", 0, 0, 0.6705], ["Sb", "2b", 0, 0.5, 0.2509], ["Sb", "2b", 0, 0.5, 0.5911], ["Sb", "2b", 0, 0.5, 0.9095]], "relaxed_in": "r²SCAN+rVV10", "starting_structure": "a calculated one from the Materials Project"}, "values": {"host_band_gap_eV": 0.95, "stable_charges": [0], "transition_levels": []}, "ground_state": {"method": "r²SCAN+rVV10", "program": "our DFT code", "energy_above_hull_meV_per_atom": 13, "magnetic_order": "none"}, "notes_on_the_results": {"notes": ["VASP then ran HSE06 on one of the defect's structures and on the perfect cell, with the atoms held. Those are the states that were stable in r²SCAN or might become so, and the hybrid hasn't tested any other charge. The valence-band top is the perfect cell's highest level, moved by r²SCAN's step from its k-point to the true top, and the gap of 0.9 eV is HSE06's by our DFT code. These values leave out spin–orbit coupling, which narrows the ground state's gap by 0.20 eV.", "The defect is neutral at every Fermi level, with no level found in the gap. No positive state was found to be stable in the gap. No negative state was found to be stable in the gap.", "Counting from the valence-band top, the study from r²SCAN+rVV10's energies, in the same gap, has no level in the gap.", "At a charge of 0, it has 4 Sb at 2.66 Å, where Al had 4 Sb at 2.67 Å."], "on_the_method": {"known_error": "This sort of defect wasn't checked systematically, but donors' levels deeper than 0.1 eV were 0.3 eV from measured ones on average, and anion vacancies' 0.5 eV."}}, "run_times": {"this_property": ["Our DFT code, r²SCAN single point, 2 runs (6 atoms): 11 s (48 k-points) and 31 s (200 k-points) on 4 vCPUs (AMD EPYC).", "Our DFT code, r²SCAN single point with band energies, 2 runs (6 atoms, 147 k-points): 13 s (bands at 4 k-points) and 29 s (bands at 110 k-points) on 4 vCPUs (AMD EPYC).", "Our DFT code, HSE06 single point with band energies (6 atoms, 72 k-points, bands at 2 k-points): 49 s on 16 vCPUs (AMD EPYC).", "Our DFT code, r²SCAN single point with band energies (6 atoms, 147 k-points, bands at 4 k-points): 10 s on 4 vCPUs (AMD EPYC).", "Our DFT code, r²SCAN DFPT Γ-point phonons, permittivity and Born charges with their ground state (6 atoms, 200 k-points, further k-points of its own for the field's response): 73 s on 16 vCPUs (AMD EPYC).", "pydefect, finite-size charge corrections, 12 runs: 2 to 3 s each on 4 vCPUs (AMD EPYC), summing to 25 s.", "Its runs, timed or not, include those on the perfect crystal, and the semilocal search for the defect's structures."]}}